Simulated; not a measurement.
{"formula": "LiTl2InF6", "space_group": "Fm-3m", "property": "effective masses", "method": {"name": "r²SCAN without spin–orbit coupling or phonons, as the bare bands' conductivity masses, averaged over each edge's carriers at 300 K", "program": "The DFT code and BoltzTraP2 26.3.1", "known_error": "Without spin–orbit coupling, masses in compounds of Tl, Pb, Bi, Po or At can be far off, and in our tests on two lead chalcogenides were about four times the measured ones or more."}, "notes": ["The distance to the next band is the least at one k-point, among the states within 0.1 eV of the edge.", "Spin–orbit coupling on its heavy atoms can change the masses markedly.", "The remaining notes are on the crystal's structure and ground state.", "Without spin–orbit coupling, the gap in r²SCAN of a halide of Tl or Pb is typically about 10% too narrow.", "With spin–orbit coupling a gap in r²SCAN is usually too narrow, so it needn't be nearer the real one than the gap without."], "values": {"electron_mass_mₑ": 0.59, "electron_density_of_states_mass_mₑ": 1.4, "effective_density_of_conduction_states_at_300_K_per_cm3": 4e+19, "conduction_bottom_at": "X", "distance_to_the_next_conduction_band_eV": 1.33, "hole_mass_mₑ": 1.9, "hole_density_of_states_mass_mₑ": 9.3, "effective_density_of_valence_states_at_300_K_per_cm3": 7.1e+20, "valence_top_at": "X", "distance_to_the_next_valence_band_eV": 0.0}, "structure": {"cell": {"a": 8.392}, "sites": [["Li", "4a", 0, 0, 0], ["Tl", "8c", 0.25, 0.25, 0.25], ["In", "4b", 0.5, 0.5, 0.5], ["F", "24e", 0.251, 0, 0]], "relaxed_in": "r²SCAN", "starting_structure": "a calculated one from the Materials Project"}, "ground_state": {"method": "r²SCAN", "program": "dft", "energy_above_hull_meV_per_atom": 0, "magnetic_order": "none"}, "run_times": {"this_property": ["r²SCAN single point with band energies, 3 runs (10 atoms, 4×4×4 k-mesh): from 7 s (bands at 20 k-points) to 9 s (bands at 61 k-points) on 4 vCPUs (Intel Xeon), summing to 24 s.", "r²SCAN single point with band energies, 3 runs (10 atoms, 4×4×4 k-mesh): from 6 s to 16 s (both of those: bands at 320 k-points) on 16 vCPUs (Intel Xeon), summing to 29 s.", "BoltzTraP2, band interpolation and Boltzmann transport (10 atoms, 3 bands, 396 irreducible k-points): 10 s on 4 vCPUs (AMD EPYC).", "Together these used 10 vCPU-minutes."]}}